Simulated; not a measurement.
{"formula": "SrMgCu2Ga2", "space_group": "P-3m1", "property": "electric field gradients and quadrupole couplings", "method": {"name": "r²SCAN", "program": "dft", "known_error": "In our tests on 74 crystals, 83 quadrupole couplings of various elements lay typically 10% from the measured ones, and within 25% four times in five, though small ones can be far off."}, "notes": ["The gradients are for atoms at rest. Vzz is the tensor's principal value of largest size. A coupling is the size of eQVzz/h, for the isotope's tabulated quadrupole moment Q (Stone, IAEA, INDC(NDS)-0833, 2021)."], "caution": "Some of these results are doubtful; see the notes after them.", "values": {"sites": {"Sr": {"Vzz_1e21_V_per_m2": -3.37, "asymmetry": 0.0, "isotope": "87Sr", "quadrupole_coupling_size_MHz": 24.9, "highest_NQR_line_MHz": 4.14}, "Mg": {"Vzz_1e21_V_per_m2": 0.97, "asymmetry": 0.0, "isotope": "25Mg", "quadrupole_coupling_size_MHz": 4.65, "highest_NQR_line_MHz": 1.39}, "Cu": {"Vzz_1e21_V_per_m2": 1.12, "asymmetry": 0.0, "Vzz_axis": "along c (towards a neighbouring Ga)", "isotope": "63Cu", "quadrupole_coupling_size_MHz": 5.94, "highest_NQR_line_MHz": 2.97}, "Ga": {"Vzz_1e21_V_per_m2": 4.51, "asymmetry": 0.0, "isotope": "69Ga", "quadrupole_coupling_size_MHz": 18.7, "highest_NQR_line_MHz": 9.33}}}, "structure": {"cell": {"a": 4.288, "c": 7.347}, "sites": [["Sr", "1a", 0, 0, 0], ["Mg", "1b", 0, 0, 0.5], ["Cu", "2d", "1/3", "2/3", 0.3353], ["Ga", "2d", "1/3", "2/3", 0.6935]], "relaxed_in": "r²SCAN", "starting_structure": "a calculated one from the Alexandria database"}, "ground_state": {"method": "r²SCAN", "program": "dft", "energy_above_hull_meV_per_atom": 32, "magnetic_order": "none"}, "notes_on_the_results": {"notes": ["By Löwdin's projections, Cu's d orbitals hold 9.73 electrons, and dxy + dx²−y² − (dxz + dyz)/2 − dz² is −0.01, with z along the axis of Vzz. These counts move charge from anions to cations, so they compare only between sites with like neighbours, and to about 0.03 electron. A positive imbalance makes Vzz more positive, but uneven p orbitals, which aren't counted, often outweigh it.", "At Sr, Mg and Ga, a coarser mesh of k-points may change the gradient by up to a quarter, or by 0.04 × 10²¹ V/m² where it is small."]}, "run_times": {"this_property": ["r²SCAN single point with electric field gradients (6 atoms, 3,993 k-points): 12 s on 16 vCPUs (AMD EPYC).", "r²SCAN single point with electric field gradients (6 atoms, 1,944 k-points): 23 s on 4 vCPUs (AMD EPYC).", "r²SCAN single point (6 atoms, 972 k-points): 24 s on 4 vCPUs (AMD EPYC).", "Together these used 6.3 vCPU-minutes."]}}